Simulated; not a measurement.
{"formula": "ScZr2", "space_group": "C2/m", "property": "plasma frequency and Fermi velocity", "method": {"name": "r²SCAN", "program": "The DFT code and BoltzTraP2 26.3.1", "known_error": "In our tests on 28 metals, its plasma frequencies missed the measured ones by 13% in the median and were mostly too high, most of all in the magnets Fe and FeSn, at 1.7 and 2.6 times the measured."}, "notes": ["BoltzTraP2 interpolated the bands from 3172 irreducible k-points. The sums over the Fermi surface are at 300 K, without spin–orbit coupling. The plasma frequency is Drude's, unscreened. All electrons are taken to have one mean free path λ, which isn't calculated. Correlations that make electrons heavier are left out."], "caution": "The crystal's structure or ground state is in some doubt; see the notes after the results.", "values": {"plasma_frequency_eV": 2.6, "rms_fermi_velocity_1e5_m_per_s": 2.68, "resistivity_times_mean_free_path_1e-16_ohm_m2": 20.8, "lowest_plasma_frequency_eV": 2.07, "highest_plasma_frequency_eV": 3.02, "resistivity_times_mean_free_path_along_best_axis_1e-16_ohm_m2": 15.8, "resistivity_times_mean_free_path_along_worst_axis_1e-16_ohm_m2": 30.0}, "structure": {"cell": {"a": 11.665, "b": 3.247, "c": 7.716, "beta": 102.99}, "sites": [["Sc", "4i", 0.1355, 0, 0.0211], ["Zr", "4i", 0.1912, 0, 0.6365], ["Zr", "4i", 0.4676, 0, 0.6916]], "relaxed_in": "r²SCAN", "starting_structure": "a calculated one from the Alexandria database"}, "ground_state": {"method": "r²SCAN", "program": "dft", "energy_above_hull_meV_per_atom": 17, "magnetic_order": "none"}, "notes_on_the_results": {"notes": ["The plasma frequency is 3.02 eV along b, 2.61 at 4° from a and 2.07 at 4° from the normal to the ab plane, with a root mean square of 2.60. On their own k-mesh, these sums have 0.85 states per eV and atom at the Fermi level.", "The resistivity times λ is 15.8 × 10⁻¹⁶ Ω m² along b, 21.0 at 8° from a and 30.0 at 8° from the normal to the ab plane, with a harmonic mean of 20.8.", "The remaining notes are on the crystal's structure and ground state.", "Another structure of this formula, one from OQMD in space group Cmcm, lies 9 meV per atom below the crystal."]}, "run_times": {"this_property": ["r²SCAN single point with band energies, 8 runs (6 atoms, 400 k-points): from 7 s (bands at 148 k-points) to 20 s (bands at 1,586 k-points) on 16 vCPUs, summing to 89 s.", "BoltzTraP2, band interpolation and Boltzmann transport, 3 runs (6 atoms, 7 bands): from 2 s (148 irreducible k-points) to 5 s (1,018 irreducible k-points) on 4 vCPUs (AMD EPYC), summing to 10 s.", "BoltzTraP2, band interpolation and Boltzmann transport (6 atoms, 7 bands, 3,172 irreducible k-points): 23 s on 32 vCPUs (AMD EPYC).", "Together these used 37 vCPU-minutes."]}}